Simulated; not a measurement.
{"formula": "Ca2MgAl", "space_group": "Fm-3m", "property": "Bader charges", "method": {"name": "r²SCAN, with Bader's analysis of the density", "program": "our DFT code", "known_error": "In our tests on over 100 crystals, our DFT code's and VASP's mean charges of an element differed by 0.01 e in the median, and by about 0.3 e at most, in perchlorates, where our DFT code's match a calculation with all the electrons."}, "notes": ["A Bader charge is not an oxidation state: in a salt it's usually smaller, and in an alloy it also counts how the atoms share the space.", "Our own script averages the atoms' charges, and gives any maximum of the density on a bond between two like atoms of a non-metal or metalloid to those atoms.", "Electrons between the atoms, as in an electride, count as an atom's unless the density has a maximum there."], "structure": {"cell": {"a": 7.632}, "sites": [["Ca", "8c", 0.25, 0.25, 0.25], ["Mg", "4a", 0, 0, 0], ["Al", "4b", 0.5, 0.5, 0.5]], "relaxed_in": "r²SCAN", "starting_structure": "a calculated one from the Alexandria database"}, "values": {"mean_charges_e": {"Ca": 1.25, "Mg": -0.32, "Al": -2.17}, "mean_basin_volumes_Å3": {"Ca": 16.4, "Mg": 29.6, "Al": 48.8}}, "ground_state": {"method": "r²SCAN", "program": "our DFT code", "energy_above_hull_meV_per_atom": 35, "magnetic_order": "none"}, "run_times": {"this_property": ["Our DFT code, r²SCAN single point with Bader charges (4 atoms, 2,000 k-points): 8 s on 4 vCPUs (AMD EPYC)."]}}